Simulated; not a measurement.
{"step": "WCl5* + H* → WCl4* + HCl*", "covered_by": "H*, 9 in the cell, or 7.2 a nm²", "face": "tetragonal WSi₂(112)", "about": "Part of a network of reactions for the thermal atomic layer deposition of WSi2 on itself. The slab was cut from the crystal at rev-vdW-DF2's lattice (a = 3.226, c = 7.858 Å), and is 8.4 Å thick, with its lowest 57% of atoms held and Si outermost. In rev-vdW-DF2 it had the lowest surface energy of 19 endings of 9 low-index faces that aren't polar, each in its smallest cell, at chemical potentials midway between those of the film's equilibria with its two neighbouring solids. In rev-vdW-DF2's tests of this slab with Cl, CO and an adatom, a finer k-mesh than the energies' moved an energy of adsorption by up to 0.005 eV (0.3%), a wider cell (where the site was the same) by 0.04 eV (2.4%), and more held layers by 0.09 eV (5.5%), where the percentages are of those energies' mean size. Its outer atoms shift off their symmetric places, in patterns that lie within 0.02 eV a cell of one another. The film is taken to be this form of the crystal, though it may grow in another, or be amorphous.", "method": "Plane-wave PAW DFT in our DFT code. rev-vdW-DF2 made the structures and vibrations, from starts that learned potentials proposed, and r²SCAN+rVV10, optB88-vdW and RPBE are single points on those structures. optB88-vdW is close kin to rev-vdW-DF2, so their agreement shows little. RPBE has no dispersion, so it binds large fragments too weakly, to the slab and to each other. A star marks what is adsorbed. Energies are electronic, with no zero-point energy unless they say so. PET-MAD ran with D3 dispersion. The slab is W24Si60, with its lowest 48 atoms held, in a cell of 1.24 nm² by 27.5 Å, with a dipole correction. Its k-mesh is 2×2 shifted for structures and 3×3 for energies, which are extrapolated from a Gaussian smearing of 0.2 eV. Each energy had a search for lower electronic states. rev-vdW-DF2's also tested for a magnet, and the other methods have spin only where it found one. In a bond or a structure the slab's atoms are marked (s) and the layer's (l), and z is from the slab's highest atom under the layer alone. Atoms count as bonded within 1.22 times the sum of their covalent radii plus 0.1 Å, and hollows of different stacking aren't told apart. Wavenumbers are with the slab held still, so by the reduced mass the stretch of a bond to one of its atoms is too low, by up to about half where that atom is much the lighter. The layer is held still too, so the stretch of a heavy atom's bond to one of its light atoms can be several times too low. The layer's copies are spectators, and whatever the equation names is added to them. Every structure has that same count, which stay whole on the slab but are arranged anew, and its energy is taken against the layer alone, as its own search arranged it, which needn't be the lowest way. What is added can squeeze the spectators into the rest of a small cell, which can cost more than on a wide face at this coverage. Only a metal atom that is added, bare or in a complex, may bond to spectators, and not if one of its ligands is their like. Any other bond to one counts as another species, and so as another step. Whether such a layer would form, or last at a process's temperature, isn't tested here. Each reactant and product is at its lowest found, in a cell of its own with the whole layer. But WCl5* was sought by landing the free molecule, so a lower form may lie behind a barrier. A path may pass through such a form, and the values still count from the given one.", "the_layer_alone_in_rev-vdW-DF2": {"copies_by_their_bonds": {"H to 1 Si": 6, "H to 1 W": 3}}, "search": "The learned potential PET-MAD began 36 scans and 80 guesses with the bonds half made, tried tops in 80 further arrangements of the spectators, and refined the lowest. DFT tried 2 of its lowest paths, and a lower one may exist. Moves between sites, of the spectators too, are taken to be faster than the step.", "known_errors": ["Against 15 barriers of small molecules on Ru, Rh, Ir and NiAl, derived from measurements (three are those of functionals that match molecular beams, one of them RPBE), the mean absolute error was 0.41 eV (46% of the mean size) in rev-vdW-DF2, 0.50 (55%) in r²SCAN+rVV10, 0.35 (39%) in optB88-vdW and 0.16 (18%) in RPBE. On average rev-vdW-DF2 put the 7 from the gas 0.56 eV (77%) too low, the 5 splittings on the surface 0.29 eV (31%) too low and the 3 recombinations 0.28 eV (22%) too high. In rev-vdW-DF2, 29 differences between them of over 0.2 eV (0.87 on average) were 58% off, and 86% had the right sign. So rev-vdW-DF2 missed our pass mark (0.2 eV and 25%, with differences under 50% off and 85% right in sign). RPBE met it. Trends between faces are barely tested. No measured case had a halogen, a precursor or a large ligand, or was on Mo or a silicide.", "In all 26 whole reactions that were checked against tabulated enthalpies (of metal halides, carbonyls and RuO₄), all four methods put the way from the gaseous precursor to the film too far uphill, by a mean 1.6 to 1.9 eV a molecule (47% to 57% of the mean size). Their spread doesn't show this error, and how it's shared among the steps is unknown.", "That check is of clean faces. Among spectators only two values were checked, water's binding among O on Ru and CO's barrier to burning among O on Rh (with 0.44 of a layer, against the measured 0.5), and the mean absolute error was 0.18 eV (20% of the mean size) in rev-vdW-DF2, 0.33 (37%) in r²SCAN+rVV10, 0.18 (21%) in optB88-vdW and 0.27 (30%) in RPBE. These are too few for a pass.", "A lower arrangement may exist. A fragment that is no step's reactant has seldom had such a start.", "Of 161 random states and tops on covered faces, a search twice as long from another seed found one lower by over 0.1 eV for 29 (18%), by 1.12 eV at most, and only a higher one for 25. It found one for 1 of the 2 that had none.", "In 14 random cases with no spin in the narrower cells, VASP's r²SCAN+rVV10 gave the saddles' heights over their two ends within 0.008 eV of this program's on average (1.0% of their mean size), and 0.04 eV at worst."], "outcome": "The top is a saddle that was converged on DFT's forces, with a negative curvature along its mode. DFT relaxations from its two sides gave the structures before and after it. Those could stop at 0.05 eV/Å, so either may be a shelf and no true minimum. It's the highest point of a path of several stages, not all of which DFT followed.", "top_above_the_reactants_eV": {"covered": {"rev-vdW-DF2": 1.39, "r²SCAN+rVV10": 1.64, "optB88-vdW": 1.39, "RPBE": 1.46, "range": "0.25 eV, 17% of their mean size (0.25 eV without RPBE)"}}, "rates": {"about": "By transition-state theory, at kT/h over the highest in free energy of the top and the two sides, with no tunnelling, diffusion or count of equivalent paths. Where two fragments meet, a constant is per site, and is to be multiplied by both coverages. The adsorbate's atoms vibrate harmonically on a rigid slab, with imaginary modes and those under 50 cm⁻¹ raised to that, which understates the entropy of what is loosely bound. They leave out the layer's own vibrations and the entropy of its arrangements. The products apart have no energy here, so no rise to them is counted.", "°C": [200, 300, 400], "forward": {"rev-vdW-DF2_zero_point_change_to_the_top_eV": -0.09, "rev-vdW-DF2_prefactor_over_the_top_at_300_°C_per_s": "8.1e+12", "log10_rate_constant_per_s": {"rev-vdW-DF2": [-1.0, 1.5, 3.2], "r²SCAN+rVV10": [-3.7, -0.8, 1.3], "optB88-vdW": [-1.0, 1.5, 3.2], "RPBE": [-1.7, 0.9, 2.7], "range": [2.7, 2.3, 1.9], "range_without_RPBE": [2.7, 2.3, 1.9]}}}, "in_rev-vdW-DF2": {"apart": {"WCl5*": "W to 3 Si; Cl to 1 Si (×3)", "H*": "H to 1 Si"}, "along_the_path": {"before": {"eV_against_the_top_on_the_structures_mesh": -1.12, "parting_W1–Cl3_Å": 2.36, "forming_Cl3–H7_Å": 2.66, "bonded": "W to 2 Si; Cl to 1 Si; H to 1 Si"}, "top": {"eV_against_the_top_on_the_structures_mesh": 0.0, "parting_W1–Cl3_Å": 2.67, "forming_Cl3–H7_Å": 1.41, "bonded": "W to 2 Si; Cl to 1 Si"}, "after": {"eV_against_the_top_on_the_structures_mesh": -0.09, "parting_W1–Cl3_Å": 2.78, "forming_Cl3–H7_Å": 1.35, "bonded": "W to 2 Si and 1 W; Cl to 1 Si"}}, "at_the_top": {"bonds_to_the_slab_Å": {"W1–Si(s)": [2.47, 2.63], "Cl6–Si(s)": [2.33]}, "own_bonds_Å": {"W1–Cl2": 2.33, "W1–Cl3": 2.67, "W1–Cl4": 2.32, "W1–Cl5": 2.37, "W1–Cl6": 2.51, "Cl3–H7": 1.41}, "bader_charge_e": -0.67, "bader_charges_e": {"W1": 1.48, "Cl2": -0.5, "Cl3": -0.34, "Cl4": -0.47, "Cl5": -0.48, "Cl6": -0.56, "H7": 0.21}, "work_function_eV": {"the_layer_alone": 4.82, "with_it": 5.61}, "wavenumbers_cm-1": "145i 33 57 62 91 99 107 132 135 145 168 189 195 199 205 262 304 337 342 520 1383", "to_the_nearest_spectators_Å": ["Cl6–H(l) 2.70", "Cl2–H(l) 2.71", "Cl4–H(l) 2.86"], "structure_Å": "W1 0.00 0.00 1.82; Cl2 -0.23 -2.30 2.12; Cl3 -2.59 -0.01 2.47; Cl4 2.24 0.52 2.06; Cl5 0.01 0.12 4.18; Cl6 -0.59 2.43 2.06; H7 -2.91 -0.71 1.29; Si(s) 0.69 -1.07 -0.48; Si(s) -0.04 1.62 -0.05; H(l) 1.51 2.73 0.39; H(l) 1.40 -3.64 0.42; H(l) 3.38 -2.05 1.49"}}, "notes": ["The clean face's top is no saddle."], "doubts": ["Some of these results are doubtful; see the notes after them."], "notes_on_the_results": {"doubts": ["Past the top the new bond has formed, but the products are still joined. DFT didn't follow the rest of the way, so the barrier may be too low."]}, "run_times": ["a search for a fragment's layers with the learned potential PET-MAD (113 atoms): 2,451 s on 16 vCPUs (AMD EPYC).", "anneals by molecular dynamics, and relaxations with a learned potential, and not DFT (93 atoms): 118 s on one shared H100.", "relaxations with a learned potential, and not DFT (93 atoms): 2 s on one shared H100.", "rev-vdW-DF2 relaxation of a slab in our DFT code, 5 runs (93 atoms): 58 to 154 s each on 16 vCPUs (AMD EPYC, Intel Xeon).", "rev-vdW-DF2 single point on a slab in our DFT code, with a search for lower electronic states, 4 runs (93 to 100 atoms): 25 to 480 s each on 16 vCPUs (AMD EPYC, Intel Xeon).", "a search for a fragment's poses with the learned potential PET-MAD (90 atoms): 1,185 s on 16 vCPUs (AMD EPYC).", "a search for a step's saddles with the learned potential PET-MAD, 2 runs (91 to 100 atoms): 4,440 to 6,153 s each on 16 vCPUs (AMD EPYC, Intel Xeon).", "a search for a fragment's poses among spectators with the learned potential PET-MAD (99 atoms): 572 s on 16 vCPUs (AMD EPYC).", "rev-vdW-DF2 search for a saddle and its ends in our DFT code, with the learned potential PET-MAD choosing the steps (100 atoms): 10,767 s on 16 vCPUs (Intel Xeon).", "r²SCAN+rVV10 single point on a slab in our DFT code, with a search for lower electronic states, 2 runs (93 to 100 atoms): 112 to 190 s each on 16 vCPUs (AMD EPYC, Intel Xeon).", "optB88-vdW single point on a slab in our DFT code, with a search for lower electronic states, 2 runs (93 to 100 atoms): 31 to 67 s each on 16 vCPUs (AMD EPYC, Intel Xeon).", "RPBE single point on a slab in our DFT code, with a search for lower electronic states, 2 runs (93 to 100 atoms): 34 to 158 s each on 16 vCPUs (AMD EPYC, Intel Xeon).", "rev-vdW-DF2 force constants of an adsorbate by finite differences in our DFT code, 2 runs (100 atoms): 634 to 1,673 s each on 16 vCPUs (Intel Xeon)."]}